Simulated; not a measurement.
{"formula": "TiNbO4", "space_group": "I4_1md", "property": "spontaneous polarisation and its reversal", "method": {"name": "r²SCAN+U (U = 1.4 eV on Ti), with a search for a non-polar structure from which the Berry phase could be followed, at 0 K", "program": "The DFT code, with our own scripts for that search", "known_error": "The error of these figures isn't known, since our tests against measurement counted no such run."}, "notes": ["The remaining notes are on the crystal's structure and ground state.", "r²SCAN+U can choose the wrong magnetic order, or give one to a crystal that really has none.", "A U can give moments to a compound with one d electron that really has none, as it does the metal SrVO₃, and VO₂, whose ions really pair."], "structure": {"cell": {"a": 6.679, "c": 6.141}, "sites": [["Ti", "4a", 0, 0, 0], ["Nb", "4a", 0, 0, 0.4875], ["O", "8b", 0, 0.1983, 0.7401], ["O", "8b", 0, 0.203, 0.2629]], "relaxed_in": "r²SCAN+U (U = 1.4 eV on Ti)", "starting_structure": "a guess, made by putting other elements into another crystal's structure, and relaxing or resizing it with learned potentials"}, "values": {"spontaneous_polarisation_μC_per_cm2": null, "switching_barrier_upper_bound_meV_per_atom": null, "polar_well_depth_upper_bound_meV_per_atom": null, "ideal_switching_field_upper_bound_MV_per_cm": null}, "ground_state": {"method": "r²SCAN+U", "program": "dft", "energy_above_hull_meV_per_atom": 0, "magnetic_order": "antiferromagnetic"}, "notes_on_the_results": {"notes": ["No polarisation or barrier is given. The reference is a non-polar structure halfway to the reversed crystal, but it came out with no gap, or one under 0.15 eV, which in a magnet may be a failing of the calculation. Routes that move the atoms far, as a large turn of a group does, or that shear the cell much, as sliding layers do, aren't tried.", "Relaxed with its symmetry held, the reference has space group Imma, and came out 177 meV per atom above the crystal.", "With its own axes and origin, it has a = 5.98 Å, b = 6.796 Å and c = 7.667 Å, with Ti at 4e (0, 0.25, 0.0963), Nb at 4e (0, 0.25, 0.7219), O at 8h (0, 0.0297, 0.2288) and O at 8i (0.2448, 0.25, 0.9443).", "The calculations for this reference didn't settle, so no depth is given for the polar well.", "With a U this crystal's electrons have several states, which weren't searched again in the reference. That could therefore lie lower, so its energy, the well's depth and the field aren't given as values."]}, "run_times": {"this_property": ["The learned potential PET-OMat, screening of polarisation-switching paths (24 atoms, 2 paths): 17 s on 4 vCPUs (AMD EPYC).", "r²SCAN+U relaxation, with its SCF unconverged (24 atoms, 75 k-points, spin-polarised, 22 steps): 34 min on 16 vCPUs (Intel Xeon).", "r²SCAN+U relaxation, 5 runs (24 atoms): from 2.4 min (128 k-points, 9 steps) to 53 min (75 k-points, spin-polarised, 23 steps) on 16 vCPUs, summing to 85 min.", "r²SCAN+U single point, 2 runs (24 atoms): 49 s (300 k-points) and 65 s (128 k-points, spin-polarised) on 16 vCPUs (Intel Xeon).", "Together these used 32 vCPU-hours."]}}